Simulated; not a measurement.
{"material": "amorphous Zr₀.₈Hf₀.₂O₂ on monolayer MoTe₂", "family": "amorphous insulators on monolayer channels", "design": {"channel": "MoTe2", "host": "Zr", "guest": "Hf", "share": 0.2, "nitrogen": 0}, "what": "one periodic stack of amorphous Zr₀.₈Hf₀.₂O₂ and monolayer MoTe₂, with two interfaces", "formula": "Hf9Mo12Zr36H8O94Te24", "method": "A stack is periodic, with one perfect trigonal prismatic sheet of 12 formula units between the two faces of a film of the insulator. The film was melted and quenched alone by the learned potential PET-MAD, with every mass set to 25 u, and four hydrogens on each face, which extra anions balance (two H₂O in an oxide). Restraints kept it within 21 Å, the anions apart, and each hydrogen on an anion near its face. That potential, with D3's dispersion, laid the sheet on the film and set the stack's height. Then r²SCAN+rVV10 relaxed its atoms for up to about eight steps at Γ, and r²SCAN at one other k-point lined up the sheet and the film's middle by the potentials at their atoms. The insulator's edges are medians over 6 cells of the glass alone, which PET-MAD quenched and r²SCAN relaxed. They are from PBE0 with 1/ε∞ of exact exchange, in one snapshot of PET-MAD's zero-point and 300 K vibrations. The sheet is cut from the 2H crystal, as r²SCAN+rVV10 relaxes that. Its edges are the free sheet's in HSE06, each moved as spin–orbit coupling moves r²SCAN's. The code is our DFT code, but for the crystal, the spin–orbit shifts and the glass's ε∞, which are VASP's.", "check_against_measurements": {"summary": "This method failed its check, against 20 barriers for holes by photoemission on MoS₂ and WS₂ of one or more layers. A change of insulator was 1.31 eV off (root mean square), where 0.5 was allowed and predicting no change gives 1.28. The values were 1.0 eV off, and the worst, one each of TiO₂ and ZnO, 2.5 eV. Three changes of channel on silica were 0.95 eV off, against 0.57. Six conduction edges by internal photoemission were from 0.4 eV too low to 1.4 eV too high. These figures are from before hydrogen was tethered to the anions in the melt. The channel's gap, which the barrier for electrons subtracts, is unchecked, as are the density, the permittivity and the bonds.", "properties": {}}, "caveats": ["The barriers rest on the dipoles of the film's faces, which the potential and the assumed amount of hydrogen set, and the standard errors leave that out. The potential feels no long-range field, and nothing keeps a film unpolarised. So a stack's barriers are for the film's middle, between faces whose own can differ by 2 eV. An insulator that is grown on a sheet may meet it quite differently, and its screening of the sheet's gap isn't included.", "A stack has a gap if r²SCAN gives it over 0.3 eV at its one k-point. The others are averaged in, and the mean is unsound if they are the majority.", "By our own rule, a cell is partly crystallised if its cations' strongest Bragg peak is over half a perfect crystal's. Glassy ones have 0.15 to 0.4 of it, and some lie between.", "The hybrid's gaps of these glasses can miss those of real films by about 2 eV either way. Silica's is 9.9 eV against a measured 8.9 (Afanas'ev and Stesmans, 2000).", "The quick quench leaves defects in some films, such as molecules of water, or silicon with under four anions."], "this_stack": {"electron_barrier_ev": 1.478, "hole_barrier_ev": 2.673, "r2scan_gap_at_one_k_point_ev": 1.498}, "mean_of_all_stacks": {"electron_barrier_ev": 1.319, "hole_barrier_ev": 2.832, "percent_with_a_gap": 100.0}, "partly_crystallised": false, "strongest_bragg_peak_of_the_cations": 0.228, "closest_pair_across_without_hydrogen": {"atoms": "Te–O", "angstrom": 2.95}, "hydrogens_on_no_anion": 0, "quench_ps": 14.1, "structure_from_learned_potential": {"lattice_angstrom": [[12.271, 0.0, 0.0], [-6.135, 10.627, 0.0], [0.0, 0.0, 26.006]], "sites_fractional": [["Mo", 0.176, 0.6736, 0.0769], ["Te", 0.8424, 0.3365, 0.0093], ["Te", 0.8439, 0.3385, 0.1478], ["Mo", 0.3445, 0.0047, 0.0791], ["Te", 0.0085, 0.6714, 0.0081], ["Te", 0.0101, 0.6714, 0.1469], ["Mo", 0.1747, 0.1706, 0.0787], ["Te", 0.8426, 0.8382, 0.0088], ["Te", 0.8434, 0.8374, 0.1477], ["Mo", 0.3433, 0.5052, 0.0776], ["Te", 0.0087, 0.1699, 0.0095], ["Te", 0.0089, 0.1712, 0.1476], ["Mo", 0.5097, 0.8376, 0.0789], ["Te", 0.1756, 0.5043, 0.0089], ["Te", 0.1761, 0.508, 0.1452], ["Mo", 0.5096, 0.3364, 0.0777], ["Te", 0.178, 0.0051, 0.0111], ["Te", 0.1747, 0.0026, 0.1473], ["Mo", 0.6767, 0.672, 0.0782], ["Te", 0.3419, 0.3367, 0.0092], ["Te", 0.3433, 0.3374, 0.1456], ["Mo", 0.8429, 0.0039, 0.0789], ["Te", 0.5102, 0.672, 0.0092], ["Te", 0.5088, 0.6698, 0.1476], ["Mo", 0.6763, 0.1713, 0.0792], ["Te", 0.345, 0.8394, 0.0091], ["Te", 0.3419, 0.8366, 0.1475], ["Mo", 0.8441, 0.5046, 0.0779], ["Te", 0.5103, 0.17, 0.0094], ["Te", 0.5094, 0.1716, 0.1482], ["Mo", 0.008, 0.8365, 0.0781], ["Te", 0.6764, 0.5046, 0.0091], ["Te", 0.6763, 0.5035, 0.146], ["Mo", 0.0088, 0.3372, 0.0782], ["Te", 0.6763, 0.0044, 0.0103], ["Te", 0.6763, 0.0043, 0.1484], ["O", 0.5608, 0.6957, 0.6474], ["Hf", 0.6741, 0.4001, 0.5589], ["Zr", 0.4615, 0.1722, 0.3828], ["O", 0.7255, 0.4309, 0.7515], ["O", 0.6227, 0.8542, 0.39], ["O", 0.2225, 0.468, 0.7244], ["O", 0.7784, 0.1516, 0.6259], ["O", 0.8963, 0.3674, 0.314], ["Zr", 0.2779, 0.3131, 0.2825], ["Zr", 0.0572, 0.6285, 0.5658], ["O", 0.0322, 0.6255, 0.4847], ["O", 0.881, 0.1698, 0.5326], ["Zr", 0.9621, 0.436, 0.4667], ["O", 0.6507, 0.3187, 0.3574], ["O", 0.7555, 0.3355, 0.6585], ["O", 0.7143, 0.777, 0.5027], ["O", 0.6445, 0.1384, 0.7267], ["Zr", 0.2472, 0.4758, 0.5661], ["O", 0.9449, 0.4215, 0.5473], ["O", 0.5919, 0.4258, 0.6167], ["O", 0.3086, 0.4891, 0.6364], ["O", 0.8022, 0.6345, 0.4571], ["O", 0.6396, 0.2169, 0.5653], ["O", 0.4164, 0.2781, 0.3338], ["Zr", 0.2091, 0.4332, 0.4043], ["Zr", 0.6054, 0.4282, 0.6912], ["O", 0.2755, 0.1582, 0.2506], ["O", 0.4868, 0.4837, 0.715], ["Zr", 0.8461, 0.7125, 0.5317], ["Zr", 0.9162, 0.3501, 0.6208], ["O", 0.1593, 0.8273, 0.4058], ["Zr", 0.759, 0.7689, 0.6608], ["O", 0.5464, 0.0414, 0.4949], ["O", 0.4903, 0.2223, 0.6817], ["O", 0.2566, 0.4236, 0.3345], ["O", 0.938, 0.0389, 0.451], ["O", 0.0297, 0.5428, 0.6374], ["Zr", 0.8778, 0.619, 0.75], ["O", 0.1121, 0.1568, 0.3116], ["O", 0.0927, 0.2481, 0.4101], ["Zr", 0.4174, 0.6023, 0.701], ["O", 0.3635, 0.4633, 0.4392], ["O", 0.1971, 0.6717, 0.775], ["O", 0.0204, 0.8886, 0.2808], ["O", 0.6871, 0.0963, 0.2936], ["O", 0.5252, 0.7606, 0.7505], ["O", 0.2432, 0.3209, 0.5317], ["Hf", 0.221, 0.1484, 0.5621], ["O", 0.1915, 0.3662, 0.2315], ["Hf", 0.1167, 0.5557, 0.709], ["O", 0.7798, 0.9002, 0.7145], ["O", 0.9598, 0.5039, 0.7538], ["O", 0.0767, 0.3292, 0.6049], ["O", 0.2465, 0.0005, 0.5307], ["O", 0.4986, 0.3124, 0.4355], ["O", 0.3273, 0.0051, 0.3322], ["O", 0.471, 0.8766, 0.3133], ["O", 0.0586, 0.7234, 0.7072], ["Zr", 0.0519, 0.2039, 0.492], ["Hf", 0.6063, 0.1393, 0.6494], ["O", 0.1386, 0.0313, 0.382], ["O", 0.0905, 0.5093, 0.3988], ["Hf", 0.7354, 0.1718, 0.499], ["O", 0.6133, 0.4758, 0.5046], ["O", 0.7639, 0.8993, 0.6029], ["O", 0.9378, 0.6749, 0.3472], ["O", 0.7601, 0.8081, 0.8621], ["O", 0.9873, 0.13, 0.6699], ["Hf", 0.002, 0.0826, 0.3744], ["O", 0.5828, 0.0911, 0.3875], ["O", 0.4413, 0.5491, 0.5401], ["O", 0.7449, 0.5811, 0.2748], ["O", 0.5233, 0.945, 0.6725], ["O", 0.4734, 0.4577, 0.2658], ["Zr", 0.709, 0.8452, 0.7868], ["Zr", 0.9517, 0.8508, 0.8302], ["O", 0.3065, 0.6932, 0.679], ["O", 0.4208, 0.2456, 0.5412], ["Zr", 0.1017, 0.8501, 0.6444], ["O", 0.1855, 0.1422, 0.479], ["O", 0.9561, 0.8762, 0.6732], ["O", 0.737, 0.8319, 0.2838], ["O", 0.191, 0.0317, 0.6229], ["O", 0.6454, 0.5404, 0.3752], ["O", 0.9851, 0.3523, 0.695], ["O", 0.3674, 0.7944, 0.4135], ["O", 0.8413, 0.5523, 0.5572], ["Zr", 0.4217, 0.393, 0.4929], ["O", 0.1806, 0.1789, 0.7234], ["Zr", 0.1594, 0.3138, 0.6738], ["Zr", 0.5322, 0.9383, 0.4303], ["O", 0.0126, 0.7269, 0.8089], ["O", 0.3713, 0.0552, 0.443], ["Zr", 0.5917, 0.4317, 0.3187], ["O", 0.7039, 0.9966, 0.4682], ["Zr", 0.1857, 0.8433, 0.7649], ["Zr", 0.6742, 0.933, 0.3178], ["Zr", 0.8146, 0.3206, 0.7401], ["Zr", 0.5827, 0.7176, 0.5661], ["O", 0.9078, 0.9835, 0.7968], ["O", 0.0396, 0.9125, 0.8953], ["Zr", 0.9772, 0.7027, 0.4269], ["Zr", 0.3841, 0.8277, 0.6221], ["O", 0.0012, 0.7719, 0.5783], ["O", 0.2708, 0.2565, 0.6314], ["O", 0.374, 0.9262, 0.78], ["Zr", 0.7688, 0.8866, 0.441], ["Zr", 0.2998, 0.1422, 0.6819], ["O", 0.1625, 0.6754, 0.3143], ["Hf", 0.1838, 0.0332, 0.3037], ["O", 0.8342, 0.0767, 0.3554], ["Zr", 0.1799, 0.9843, 0.4546], ["O", 0.8774, 0.4964, 0.4084], ["O", 0.0902, 0.9464, 0.7734], ["Zr", 0.4355, 0.0896, 0.5331], ["O", 0.2479, 0.957, 0.7002], ["Zr", 0.9961, 0.5388, 0.3414], ["O", 0.7383, 0.347, 0.484], ["O", 0.8426, 0.2509, 0.4329], ["O", 0.7676, 0.6142, 0.687], ["O", 0.9999, 0.8427, 0.4767], ["Zr", 0.8576, 0.7727, 0.3113], ["Hf", 0.53, 0.9467, 0.7512], ["O", 0.8701, 0.8705, 0.376], ["Zr", 0.284, 0.8232, 0.3542], ["Hf", 0.6903, 0.4506, 0.4343], ["Zr", 0.9904, 0.0133, 0.7279], ["O", 0.4821, 0.8033, 0.5675], ["Zr", 0.769, 0.2139, 0.3517], ["O", 0.0356, 0.0932, 0.5586], ["O", 0.2096, 0.6096, 0.5533], ["O", 0.8044, 0.7252, 0.7808], ["Zr", 0.8872, 0.076, 0.6032], ["O", 0.2059, 0.7884, 0.6065], ["O", 0.103, 0.3926, 0.483], ["O", 0.4398, 0.0214, 0.6027], ["O", 0.7275, 0.6818, 0.589], ["O", 0.6615, 0.9724, 0.8025], ["O", 0.8351, 0.2382, 0.7995], ["H", 0.4858, 0.9505, 0.2941], ["H", 0.1527, 0.408, 0.2483], ["H", 0.735, 0.5761, 0.2377], ["H", 0.4937, 0.5351, 0.2486], ["H", 0.0915, 0.9423, 0.9254], ["H", 0.1434, 0.6256, 0.8035], ["H", 0.7649, 0.8634, 0.8895], ["H", 0.7867, 0.1491, 0.8079]]}, "structure_after_r2scan": {"lattice_angstrom": [[12.271, 0.0, 0.0], [-6.135, 10.627, 0.0], [0.0, 0.0, 26.006]], "sites_fractional": [["Mo", 0.1723, 0.6843, 0.0778], ["Te", 0.8393, 0.3312, 0.007], ["Te", 0.8407, 0.3329, 0.1517], ["Mo", 0.3566, 0.9998, 0.0796], ["Te", 0.005, 0.6656, 0.0056], ["Te", 0.0065, 0.666, 0.1512], ["Mo", 0.1716, 0.1803, 0.0794], ["Te", 0.8377, 0.832, 0.007], ["Te", 0.8392, 0.8311, 0.1513], ["Mo", 0.3542, 0.5001, 0.0782], ["Te", 0.0052, 0.1645, 0.0072], ["Te", 0.0053, 0.1645, 0.1518], ["Mo", 0.4897, 0.8165, 0.0795], ["Te", 0.1714, 0.4996, 0.0154], ["Te", 0.1724, 0.5033, 0.1401], ["Mo", 0.4915, 0.3162, 0.0785], ["Te", 0.1735, 0.9987, 0.0178], ["Te", 0.1708, 0.9964, 0.1422], ["Mo", 0.6718, 0.6811, 0.079], ["Te", 0.3385, 0.3315, 0.0068], ["Te", 0.3406, 0.333, 0.1489], ["Mo", 0.8544, 0.9981, 0.0795], ["Te", 0.506, 0.6667, 0.0067], ["Te", 0.5045, 0.6643, 0.1513], ["Mo", 0.673, 0.1818, 0.0797], ["Te", 0.3412, 0.8345, 0.0066], ["Te", 0.3383, 0.8324, 0.1514], ["Mo", 0.857, 0.4993, 0.0787], ["Te", 0.5074, 0.1655, 0.0069], ["Te", 0.5063, 0.1668, 0.152], ["Mo", 0.9886, 0.8144, 0.0786], ["Te", 0.6736, 0.4993, 0.0156], ["Te", 0.6741, 0.499, 0.1407], ["Mo", 0.9904, 0.3164, 0.0792], ["Te", 0.6726, 0.999, 0.0167], ["Te", 0.6723, 0.9985, 0.1429], ["O", 0.561, 0.6951, 0.6469], ["Hf", 0.6729, 0.3997, 0.5573], ["Zr", 0.4634, 0.174, 0.3824], ["O", 0.7269, 0.4321, 0.7512], ["O", 0.6266, 0.8564, 0.3893], ["O", 0.223, 0.4686, 0.7244], ["O", 0.7788, 0.1518, 0.6248], ["O", 0.8977, 0.3695, 0.314], ["Zr", 0.2776, 0.3174, 0.2794], ["Zr", 0.0575, 0.6305, 0.5659], ["O", 0.0327, 0.6273, 0.4847], ["O", 0.8827, 0.1708, 0.5323], ["Zr", 0.9642, 0.4382, 0.4662], ["O", 0.653, 0.3203, 0.3583], ["O", 0.7565, 0.3355, 0.6587], ["O", 0.715, 0.778, 0.5027], ["O", 0.647, 0.1379, 0.7255], ["Zr", 0.2471, 0.4767, 0.5652], ["O", 0.9453, 0.4227, 0.5469], ["O", 0.5951, 0.4286, 0.6159], ["O", 0.3061, 0.4886, 0.6361], ["O", 0.8021, 0.6353, 0.4566], ["O", 0.641, 0.2173, 0.5645], ["O", 0.4202, 0.2789, 0.3329], ["Zr", 0.2118, 0.4362, 0.4038], ["Zr", 0.6078, 0.429, 0.6903], ["O", 0.2763, 0.1614, 0.2504], ["O", 0.4856, 0.4808, 0.7138], ["Zr", 0.8463, 0.713, 0.5313], ["Zr", 0.9176, 0.3515, 0.6201], ["O", 0.1589, 0.8287, 0.4061], ["Zr", 0.7599, 0.77, 0.6607], ["O", 0.548, 0.0403, 0.4946], ["O", 0.4924, 0.2231, 0.6807], ["O", 0.2578, 0.4228, 0.3347], ["O", 0.9413, 0.0411, 0.4508], ["O", 0.0285, 0.5435, 0.6373], ["Zr", 0.8798, 0.621, 0.7498], ["O", 0.115, 0.1611, 0.3119], ["O", 0.0945, 0.2508, 0.4105], ["Zr", 0.4183, 0.6018, 0.7004], ["O", 0.3655, 0.4653, 0.439], ["O", 0.1943, 0.6715, 0.7752], ["O", 0.0252, 0.893, 0.281], ["O", 0.6895, 0.0997, 0.2941], ["O", 0.5273, 0.7609, 0.7495], ["O", 0.2439, 0.3216, 0.5317], ["Hf", 0.223, 0.1499, 0.562], ["O", 0.1837, 0.3665, 0.2315], ["Hf", 0.1184, 0.5571, 0.7086], ["O", 0.7802, 0.8999, 0.715], ["O", 0.9611, 0.5055, 0.7529], ["O", 0.0751, 0.3276, 0.6044], ["O", 0.2464, 0.0005, 0.5303], ["O", 0.4985, 0.3132, 0.4355], ["O", 0.3287, 0.0082, 0.333], ["O", 0.4736, 0.882, 0.3157], ["O", 0.0605, 0.7262, 0.7071], ["Zr", 0.0536, 0.2062, 0.4918], ["Hf", 0.6072, 0.1384, 0.6484], ["O", 0.1401, 0.0348, 0.3825], ["O", 0.0898, 0.5087, 0.3986], ["Hf", 0.7366, 0.1719, 0.4987], ["O", 0.6133, 0.4778, 0.5039], ["O", 0.7672, 0.9008, 0.6035], ["O", 0.9372, 0.6759, 0.3467], ["O", 0.7605, 0.8052, 0.8623], ["O", 0.9865, 0.1305, 0.6705], ["Hf", 0.0044, 0.0865, 0.374], ["O", 0.586, 0.0941, 0.3889], ["O", 0.4399, 0.5493, 0.54], ["O", 0.7459, 0.5856, 0.2737], ["O", 0.523, 0.9447, 0.6715], ["O", 0.4742, 0.4623, 0.2667], ["Zr", 0.7101, 0.8462, 0.7879], ["Zr", 0.9522, 0.8514, 0.8313], ["O", 0.3067, 0.694, 0.6791], ["O", 0.4225, 0.2459, 0.5412], ["Zr", 0.1032, 0.8534, 0.6443], ["O", 0.1885, 0.1448, 0.4792], ["O", 0.9576, 0.8782, 0.6732], ["O", 0.7417, 0.8369, 0.2833], ["O", 0.1965, 0.0345, 0.6225], ["O", 0.6454, 0.5385, 0.3742], ["O", 0.9855, 0.3532, 0.6947], ["O", 0.3681, 0.7961, 0.4139], ["O", 0.8398, 0.5524, 0.5563], ["Zr", 0.4215, 0.3931, 0.4923], ["O", 0.1803, 0.1803, 0.7233], ["Zr", 0.1585, 0.3138, 0.6742], ["Zr", 0.5353, 0.9386, 0.4295], ["O", 0.0133, 0.7279, 0.8089], ["O", 0.372, 0.057, 0.443], ["Zr", 0.5942, 0.4326, 0.3168], ["O", 0.7072, 0.9977, 0.4677], ["Zr", 0.1871, 0.8456, 0.765], ["Zr", 0.677, 0.9356, 0.3172], ["Zr", 0.8152, 0.3222, 0.7395], ["Zr", 0.5833, 0.7168, 0.5656], ["O", 0.9075, 0.9835, 0.7974], ["O", 0.0419, 0.9141, 0.8957], ["Zr", 0.9769, 0.704, 0.4265], ["Zr", 0.3838, 0.827, 0.6212], ["O", 0.0009, 0.7721, 0.5786], ["O", 0.2704, 0.2577, 0.6316], ["O", 0.3757, 0.9239, 0.7781], ["Zr", 0.7728, 0.8876, 0.4406], ["Zr", 0.302, 0.1459, 0.6821], ["O", 0.1646, 0.6785, 0.3156], ["Hf", 0.1869, 0.0384, 0.3038], ["O", 0.8353, 0.0782, 0.3562], ["Zr", 0.18, 0.9853, 0.4543], ["O", 0.8799, 0.4995, 0.4081], ["O", 0.09, 0.9471, 0.7741], ["Zr", 0.4353, 0.0884, 0.5316], ["O", 0.2471, 0.9607, 0.7009], ["Zr", 0.9969, 0.5409, 0.3407], ["O", 0.7381, 0.3478, 0.4831], ["O", 0.8462, 0.2535, 0.4334], ["O", 0.769, 0.6151, 0.6869], ["O", 0.9992, 0.8443, 0.4763], ["Zr", 0.8609, 0.776, 0.3098], ["Hf", 0.5327, 0.9469, 0.7499], ["O", 0.8735, 0.8723, 0.3756], ["Zr", 0.2858, 0.8263, 0.3547], ["Hf", 0.6906, 0.4515, 0.4333], ["Zr", 0.9901, 0.0136, 0.7285], ["O", 0.4846, 0.8045, 0.5673], ["Zr", 0.7704, 0.2167, 0.3517], ["O", 0.038, 0.0949, 0.5585], ["O", 0.2119, 0.6136, 0.5545], ["O", 0.8073, 0.7279, 0.78], ["Zr", 0.8896, 0.0775, 0.603], ["O", 0.2056, 0.7897, 0.6068], ["O", 0.1065, 0.3966, 0.4839], ["O", 0.4408, 0.0206, 0.6014], ["O", 0.7286, 0.6829, 0.5892], ["O", 0.6621, 0.9731, 0.8023], ["O", 0.8324, 0.2418, 0.8005], ["H", 0.4872, 0.9546, 0.2956], ["H", 0.1395, 0.4059, 0.246], ["H", 0.7356, 0.5807, 0.2365], ["H", 0.4984, 0.5404, 0.2491], ["H", 0.0893, 0.9412, 0.9272], ["H", 0.1343, 0.6263, 0.8023], ["H", 0.761, 0.8521, 0.8921], ["H", 0.785, 0.1528, 0.8093]]}, "definitions": "The barrier for holes is the channel's valence edge less the insulator's, and that for electrons is the insulator's conduction edge less the channel's. By our own rule, the glass's valence edge passes over one filled level for every 20 anions, which in oxides usually puts it 0.2 to 0.7 eV under the highest, and with nitrogen can put it further. Its conduction edge passes over up to as many empty levels that are spread over fewer than ten atoms.", "run_times": ["r²SCAN and HSE06 on the channel in our DFT code, 2 runs (3 to 12 atoms): 17 to 235 s each on 16 vCPUs (AMD EPYC, Intel Xeon).", "melt, quench and vibrations of the glass with PET-MAD, 6 runs (105 atoms): 776 to 2,480 s each on 4 vCPUs (AMD EPYC, Intel Xeon).", "r²SCAN relaxation of the glass in our DFT code, 6 runs (105 atoms): 126 to 591 s each on 16 vCPUs (AMD EPYC, Intel Xeon).", "levels of the glass in our DFT code, once with HSE06 and twice with dielectric-dependent PBE0, 6 runs (105 atoms): 230 to 538 s each on 16 vCPUs (AMD EPYC, Intel Xeon).", "melt and quench of the film with PET-MAD, 16 runs (147 atoms): 1,835 to 2,828 s each on 4 vCPUs (AMD EPYC).", "relaxation of the sheet on the film with PET-MAD and D3, 16 runs (183 atoms): 427 to 853 s each on 4 vCPUs (AMD EPYC).", "r²SCAN+rVV10 relaxation of the stack in our DFT code, 16 runs (183 atoms): 110 to 487 s each on 16 vCPUs (AMD EPYC, Intel Xeon)."]}